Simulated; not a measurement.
{"formula": "BaAu4In3", "space_group": "P4/mmm", "property": "plasma frequency and Fermi velocity", "method": {"name": "r²SCAN", "program": "The DFT code and BoltzTraP2 26.3.1", "known_error": "In our tests on 28 metals, its plasma frequencies missed the measured ones by 13% in the median and were mostly too high, most of all in the magnets Fe and FeSn, at 1.7 and 2.6 times the measured."}, "notes": ["BoltzTraP2 interpolated the bands from 655 irreducible k-points. The sums over the Fermi surface are at 300 K, without spin–orbit coupling. The plasma frequency is Drude's, unscreened. All electrons are taken to have one mean free path λ, which isn't calculated. Correlations that make electrons heavier are left out."], "structure": {"cell": {"a": 5.079, "c": 7.862}, "sites": [["Ba", "1a", 0, 0, 0], ["Au", "4i", 0, 0.5, 0.3191], ["In", "1b", 0, 0, 0.5], ["In", "2h", 0.5, 0.5, 0.1888]], "relaxed_in": "r²SCAN", "starting_structure": "a calculated one from the Alexandria database"}, "values": {"plasma_frequency_eV": 5.03, "rms_fermi_velocity_1e5_m_per_s": 8.14, "resistivity_times_mean_free_path_1e-16_ohm_m2": 16.8, "lowest_plasma_frequency_eV": 3.94, "highest_plasma_frequency_eV": 5.49, "resistivity_times_mean_free_path_along_best_axis_1e-16_ohm_m2": 14.5, "resistivity_times_mean_free_path_along_worst_axis_1e-16_ohm_m2": 24.8}, "ground_state": {"method": "r²SCAN", "program": "dft", "energy_above_hull_meV_per_atom": 97, "magnetic_order": "none"}, "notes_on_the_results": {"notes": ["The plasma frequency is 5.49 eV in the ab plane and 3.94 along c, with a root mean square of 5.03. On their own k-mesh, these sums have 0.37 states per eV and atom at the Fermi level.", "The resistivity times λ is 14.5 × 10⁻¹⁶ Ω m² in the ab plane and 24.8 along c, with a harmonic mean of 16.8."]}, "run_times": {"this_property": ["r²SCAN single point with band energies, 2 runs (8 atoms, 216 k-points): 29 s (bands at 50 k-points) and 48 s (bands at 105 k-points) on 4 vCPUs (Intel Xeon).", "r²SCAN single point with band energies, 5 runs (8 atoms, 216 k-points): from 11 s (bands at 250 k-points) to 17 s (bands at 320 k-points) on 16 vCPUs (AMD EPYC), summing to 63 s.", "BoltzTraP2, band interpolation and Boltzmann transport, 4 runs (8 atoms, 6 bands): from 10 s (50 irreducible k-points) to 12 s (655 irreducible k-points) on 4 vCPUs, summing to 44 s.", "Together these used 25 vCPU-minutes."]}}